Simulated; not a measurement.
{"formula": "Y8RhPd2", "space_group": "C2/m", "property": "relaxed structure and formation energy", "method": {"name": "r²SCAN", "program": "dft", "known_error": "On alloys and other crystals with few anions or none in our tests, it missed measured formation enthalpies by 0.05 eV per atom and volumes by 1.5% on average. Its competing phases and elements may have used any of our builds. Put on one zero, their energies agreed within 0.13 meV per atom in nine of ten, but about one magnetic run in fifty ended in another state."}, "notes": ["A learned potential took the relaxation's first steps, and DFT finished it. No distortion of lower symmetry was looked for, except any that an order of spins or orbitals brings, so the crystal may be unstable against one.", "The hull is built from a list of measured and predicted phases of these elements, in the same method. Most of those were relaxed by a learned potential and then loosely by DFT, which in a few left the potential's cell as it was.", "In our tests the cohesive energies of 22 transition metals missed by 0.4 eV per atom on average, and a compound carries its elements' errors in proportion.", "The states at the Fermi level are averaged over about 0.1 eV.", "A label such as Y1 counts that element's sites, in the structure's order.", "The formation energy is relative to hcp Y (ferromagnetic in r²SCAN, unlike the real metal; the moments lower that metal by about 40 meV per Y atom), fcc Rh and fcc Pd (ferromagnetic in r²SCAN, unlike the real metal; the moments lower that metal by about 10 meV per Pd atom).", "Our list of phases has no other structure of this formula, so none was compared."], "caution": "Some of these results are doubtful; see the notes after them.", "values": {"formation_energy_eV_per_atom": -0.476, "energy_above_hull_meV_per_atom": 59, "cohesive_energy_eV_per_atom": 4.71, "band_gap_eV": 0.0, "states_at_fermi_level_per_eV_per_atom": 0.88, "unenhanced_sommerfeld_coefficient_mJ_per_K2_per_mol_of_atoms": 2.09, "density_g_per_cm3": 5.91, "volume_Å3_per_atom": 26.22, "magnetic_order": "ferromagnetic", "kind_of_order_is_decided_in_this_method": true, "net_moment_μB_per_formula_unit": 0.46, "dimensions_of_bonding": 3, "is_polar": false, "nearest_neighbours_Å": {"Y–Pd": 2.79, "Y–Rh": 2.91}, "neighbours": {"Y1": "1 Rh at 2.95 Å, 2 Pd at 3.37 Å and 10 Y at 3.42 to 3.79 Å", "Y2": "3 Pd (1 at 2.80 and 2 at 3.16 Å), 1 Rh at 2.91 Å and 7 Y at 3.40 to 3.71 Å", "Y3": "3 Pd (1 at 2.79 and 2 at 3.24 Å) and 8 Y at 3.40 to 3.61 Å", "Y4": "1 Pd at 2.85 Å, 2 Rh at 3.06 Å and 8 Y at 3.33 to 3.79 Å", "Rh": "8 Y (2 at 2.91, 2 at 2.95 and 4 at 3.06 Å) [cube]", "Pd": "9 Y at 2.79 to 3.37 Å"}, "lowest_mixture_of_other_formulas": [{"formula": "Y3Pd", "space_group": "Pnma", "share_of_atoms": 0.545, "formation_energy_eV_per_atom": -0.481, "structure_is_from": "the Materials Project"}, {"formula": "Y3Rh", "space_group": "Pnma", "share_of_atoms": 0.364, "formation_energy_eV_per_atom": -0.52, "structure_is_from": "the Materials Project"}, {"formula": "YPd", "space_group": "Cmcm", "share_of_atoms": 0.091, "formation_energy_eV_per_atom": -0.921, "structure_is_from": "the Materials Project"}], "energy_above_that_mixture_meV_per_atom": 59}, "structure": {"cell": {"a": 17.342, "b": 5.129, "c": 6.74, "beta": 105.8}, "sites": [["Y", "4i", 0.0897, 0, 0.4395], ["Y", "4i", 0.165, 0, 0.9741], ["Y", "4i", 0.2976, 0, 0.681], ["Y", "4i", 0.4663, 0, 0.2088], ["Rh", "2a", 0, 0, 0], ["Pd", "4i", 0.3115, 0, 0.2782]], "relaxed_in": "r²SCAN", "before_relaxation": {"source": "a calculated one from the Alexandria database", "space_group": "C2/m", "cell": {"a": 17.394, "b": 5.109, "c": 6.764, "beta": 105.39}, "sites": [["Y", "4i", 0.0898, 0, 0.4423], ["Y", "4i", 0.1646, 0, 0.9742], ["Y", "4i", 0.2975, 0, 0.68], ["Y", "4i", 0.4673, 0, 0.2111], ["Rh", "2a", 0, 0, 0], ["Pd", "4i", 0.3114, 0, 0.2755]]}}, "notes_on_the_results": {"notes": ["DFT often gives a metal weak moments that the real one lacks, so this one's may not be real."]}, "run_times": {"relaxation_and_ground_state": ["The learned potential PET-MAD, first guess at the structure, which DFT may not use (11 atoms): 12 s on 4 vCPUs (Intel Xeon).", "r²SCAN single point, 2 runs (11 atoms): 12 s (120 k-points, light settings) and 24 s (36 k-points, spin-polarised) on 4 vCPUs (Intel Xeon).", "r²SCAN single point, 12 runs (11 atoms): from 12 s (120 k-points, spin-polarised, light settings) to 33 s (360 k-points, spin-polarised) on 16 vCPUs (AMD EPYC), summing to 3.5 min.", "r²SCAN relaxation (11 atoms, 144 k-points, spin-polarised, 5 steps): 32 s on 16 vCPUs (AMD EPYC).", "r²SCAN single point with band energies (11 atoms, 360 k-points, bands at 233 k-points, spin-polarised): 57 s on 16 vCPUs (AMD EPYC).", "Together these used 84 vCPU-minutes."]}}